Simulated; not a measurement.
{"formula": "PBr5", "space_group": "Pbcm", "property": "orbital make-up of the electronic states", "method": {"name": "r²SCAN+rVV10, with Löwdin's projections of the states", "program": "our DFT code", "known_error": "In our tests on 61 crystals, our DFT code and VASP agreed within 0.05 eV on a centre and 1 point on a share nine times in ten, but another choice of orbitals often changes a share by 10 to 60% of itself, and typically moves a centre by 0.1 eV, or by 0.3 for an early metal's d and 0.7 for a metal's p."}, "notes": ["Our DFT code projects the states on free atoms' orbitals, made orthogonal by Löwdin's method, and our own script averages over energy, so counts and shares are approximate.", "A shell's centre is the mean energy of the middle 80% of its filled states, over all its element's atoms, and its marks are the means around their 10% and 90% points. Its count includes its share of the bonds, so a formally empty shell has one too.", "Energies are from the valence-band top, and states are counted down to −17 eV. A shell may have gaps between its marks, so its centre is a mean and needn't be a level. Weight in a distant band can pull a mark far out, and the centre too.", "The shares of the highest filled and the lowest empty state are means over any states that are degenerate with them. Those within 0.3 eV can differ, since a flatter band nearby can outweigh that state.", "The rest of the states lies in shells that aren't named, such as most elements' outer s, or in no orbital, as between the atoms.", "These states are calculated without spin–orbit coupling, which would split Br 4p.", "The remaining notes are on the crystal's structure and ground state.", "The gap of a halide in r²SCAN+rVV10 is typically 25 to 35% too narrow, by our tests."], "caution": "The crystal's structure or ground state is in some doubt; see the notes after the results.", "structure": {"cell": {"a": 5.62, "b": 17.193, "c": 8.104}, "sites": [["P", "4d", 0.0317, 0.1365, 0.25], ["Br", "4d", 0.1658, 0.7464, 0.25], ["Br", "4d", 0.2154, 0.5398, 0.25], ["Br", "4d", 0.3914, 0.9076, 0.25], ["Br", "8e", 0.2594, 0.1289, 0.0324]], "relaxed_in": "r²SCAN+rVV10", "starting_structure": "a measured one from the Crystallography Open Database"}, "values": {"filled_shells": {"P 3p": {"electrons_per_atom": 2.8, "centre_eV": null, "lower_mark_eV": null, "upper_mark_eV": -3.5}, "Br 4p": {"electrons_per_atom": 5.1, "centre_eV": -2.29, "lower_mark_eV": -5.6, "upper_mark_eV": -0.3}}, "shares_within_0.3_eV_of_the_valence_band_top_percent": {"Br 4p": 94, "P 3p": 3, "the rest": 3}, "shares_within_0.3_eV_of_the_conduction_band_bottom_percent": {"Br 4p": 68, "P 3p": 1, "the rest": 31}, "shares_of_the_highest_filled_state_percent": {"Br 4p": 96, "P 3p": 2, "the rest": 2}, "shares_of_the_lowest_empty_state_percent": {"Br 4p": 68, "P 3p": 1, "the rest": 31}}, "ground_state": {"method": "r²SCAN+rVV10", "program": "our DFT code", "energy_above_hull_meV_per_atom": 0, "magnetic_order": "none"}, "notes_on_the_results": {"notes": ["Part of P 3p lies far down, among the s bands, which pull its lower mark down to −15.5 eV, and can pull its centre too, which comes out at −7.34 eV, so neither is given as a value.", "The remaining notes are on the crystal's structure and ground state.", "Learned potentials relaxed some other structures of this formula and put them higher, and DFT didn't calculate them, so one may still be lower."]}, "run_times": {"this_property": ["Our DFT code, r²SCAN+rVV10 single point with density of states (24 atoms, 45 k-points, 280-point k-mesh for the density of states): 48 s on 16 vCPUs (AMD EPYC)."]}}